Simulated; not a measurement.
{"formula": "La2MgBi", "space_group": "P4/mmm", "property": "relaxed structure and formation energy", "method": {"name": "r²SCAN+rVV10", "program": "our DFT code", "known_error": "On compounds with a large volume per atom in our tests, it missed measured formation enthalpies by 0.06 eV per atom and volumes by 1.7% on average. Its competing phases and elements may have used any of our builds. Put on one zero, their energies agreed within 0.13 meV per atom in nine of ten, but about one magnetic run in fifty ended in another state."}, "notes": ["A learned potential took the relaxation's first steps, and DFT finished it. No distortion of lower symmetry was looked for, except any that an order of spins or orbitals brings, so the crystal may be unstable against one.", "The values with spin–orbit coupling rest on a further run, with no atom moved and the spins started along c. All the others leave it out. In our tests on six compounds, our DFT code and VASP differed by 0.01 eV per atom on average in the coupling's effect on the formation energy.", "The hull is built from a list of measured and predicted phases of these elements, in the same method. Most of those were relaxed by a learned potential and then loosely by DFT, which in a few left the potential's cell as it was.", "Without spin–orbit coupling, which lowers free atoms of Tl, Pb, Bi and Po, the cohesive energy is too high.", "The states at the Fermi level are averaged over about 0.1 eV.", "The formation energy is relative to double hcp La, hcp Mg and rhombohedral Bi.", "Our list of phases has no other structure of this formula, so none was compared."], "caution": "Some of these results are doubtful; see the notes after them.", "values": {"formation_energy_eV_per_atom": -0.65, "energy_above_hull_meV_per_atom": 82, "cohesive_energy_eV_per_atom": 3.86, "band_gap_eV": 0.0, "states_at_fermi_level_per_eV_per_atom": 0.22, "unenhanced_sommerfeld_coefficient_mJ_per_K2_per_mol_of_atoms": 0.53, "density_g_per_cm3": 6.74, "volume_Å3_per_atom": 31.47, "magnetic_order": "antiferromagnetic", "kind_of_order_is_decided_in_this_method": false, "net_moment_μB_per_formula_unit": 0.0, "formation_energy_with_spin_orbit_eV_per_atom": -0.637, "band_gap_with_spin_orbit_eV": 0.0, "states_at_fermi_level_with_spin_orbit_per_eV_per_atom": 0.22, "dimensions_of_bonding": 3, "is_polar": false, "nearest_neighbours_Å": {"La–La": 3.44, "La–Bi": 3.45, "La–Mg": 3.49}, "neighbours": {"La": "2 La at 3.44 and 3.57 Å, 4 Bi at 3.45 Å and 4 Mg at 3.49 Å", "Mg": "8 La at 3.49 Å and 2 Bi at 3.50 Å", "Bi": "8 La at 3.45 Å and 2 Mg at 3.50 Å"}, "lowest_mixture_of_other_formulas": [{"formula": "La2Bi", "space_group": "I4/mmm", "share_of_atoms": 0.5, "formation_energy_eV_per_atom": -0.93, "structure_is_from": "the Materials Project"}, {"formula": "LaMg3", "space_group": "Fm-3m", "share_of_atoms": 0.333, "formation_energy_eV_per_atom": -0.147, "structure_is_from": "the Materials Project"}, {"formula": "LaBi", "space_group": "Fm-3m", "share_of_atoms": 0.167, "formation_energy_eV_per_atom": -1.305, "structure_is_from": "the Materials Project"}], "energy_above_that_mixture_meV_per_atom": 82}, "structure": {"cell": {"a": 4.239, "c": 7.006}, "sites": [["La", "2g", 0, 0, 0.2548], ["Mg", "1c", 0.5, 0.5, 0], ["Bi", "1d", 0.5, 0.5, 0.5]], "relaxed_in": "r²SCAN+rVV10", "before_relaxation": {"source": "a calculated one from the Alexandria database", "space_group": "P4/mmm", "cell": {"a": 4.243, "c": 7.061}, "sites": [["La", "2g", 0, 0, 0.2557], ["Mg", "1c", 0.5, 0.5, 0], ["Bi", "1d", 0.5, 0.5, 0.5]]}}, "notes_on_the_results": {"notes": ["The magnetic order is undecided, since the lowest states are too close to rank with confidence. DFT often gives a metal weak moments that the real one lacks, so this one's may not be real.", "Its electrons could fill whole bands, but these overlap the next by at least 1.28 eV."]}, "run_times": {"relaxation_and_ground_state": ["The learned potential PET-MAD, first guess at the structure, which DFT may not use (4 atoms): 12 s on 4 vCPUs (AMD EPYC).", "Our DFT code, r²SCAN+rVV10 single point, 17 runs: from 6 s (4 atoms, 64 k-points, spin-polarised) to 17 s (8 atoms, 150 k-points, spin-polarised, light settings) on 4 vCPUs (AMD EPYC), summing to 3.3 min.", "Our DFT code, r²SCAN+rVV10 single point, 3 runs (8 atoms, 864 k-points, spin-polarised): 14 to 25 s each on 16 vCPUs, summing to 62 s.", "Our DFT code, r²SCAN+rVV10 relaxation, 6 runs (spin-polarised): from 9 s (8 atoms, 147 k-points, 5 steps) to 37 s (8 atoms, 864 k-points, 4 steps) on 16 vCPUs, summing to 2.1 min.", "Our DFT code, r²SCAN+rVV10 single point with band energies (8 atoms, 864 k-points, bands at 186 k-points, spin-polarised): 28 s on 16 vCPUs (AMD EPYC).", "Our DFT code, r²SCAN+rVV10 single point with density of states (8 atoms, 72 k-points, 576-point k-mesh for the density of states, spin-polarised): 16 s on 16 vCPUs (AMD EPYC).", "Our DFT code, r²SCAN+rVV10+SOC single point with density of states (8 atoms, 72 k-points, 576-point k-mesh for the density of states): 51 s on 16 vCPUs (Intel Xeon).", "Together these used 90 vCPU-minutes."]}}